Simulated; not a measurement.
{"formula": "Ba2CuHgO4", "space_group": "P4/mmm", "property": "electronic permittivity and Born charges", "method": {"name": "HSE06 perturbation theory, with the ions held, on the structure from r²SCAN, in its magnetic order", "program": "dft", "known_error": "In our tests of HSE06 on 15 magnetic insulators, beside four in which it gave no value or didn't finish, the electronic permittivity was typically 6% from the measured one, and no crystal's mean error was much over 10%, except in two compounds of Eu, whose values were 20 and 51% too high."}, "notes": ["The indices and the reflectance, at normal incidence, hold well below the gap and above the vibrations, and the polarisability is by Clausius and Mossotti's relation. A single permittivity is a mean over directions, and the single index and the reflectance follow from the mean electronic permittivity. The principal indices are listed lowest first, and the birefringence is their spread.", "Tensors have x along a and y in the plane of a and b, and a Born tensor is that of the atom at its site's listed position, with a row for each direction of the field. An element's sites are numbered in the structure's order.", "The structure's stability wasn't tested in HSE06.", "The values leave out spin–orbit coupling.", "The remaining notes are on the crystal's structure and ground state.", "r²SCAN can choose the wrong magnetic order, or give one to a crystal that really has none."], "caution": "Some of these results are doubtful; see the notes after them.", "values": {"electronic_permittivity": 4.17, "refractive_index": 2.04, "principal_refractive_indices": [2.005, 2.005, 2.112], "birefringence": 0.107, "reflectance_below_the_gap": 0.117, "electronic_polarisability_Å3_per_formula_unit": 17.8, "electronic_permittivity_tensor": [[4.02, 0, 0], [0, 4.02, 0], [0, 0, 4.46]], "born_charges_e": [{"site": "Ba", "mean": 2.74, "tensor": [[2.69, 0, 0], [0, 2.69, 0], [0, 0, 2.83]]}, {"site": "Cu", "mean": 1.98, "tensor": [[2.53, 0, 0], [0, 2.53, 0], [0, 0, 0.88]]}, {"site": "Hg", "mean": 1.04, "tensor": [[0.1, 0, 0], [0, 0.1, 0], [0, 0, 2.9]]}, {"site": "O1", "mean": -2.36, "tensor": [[-2.93, 0, 0], [0, -2.11, 0], [0, 0, -2.05]]}, {"site": "O2", "mean": -1.88, "tensor": [[-1.49, 0, 0], [0, -1.49, 0], [0, 0, -2.67]]}]}, "structure": {"cell": {"a": 3.888, "c": 9.632}, "sites": [["Ba", "2g", 0, 0, 0.196], ["Cu", "1c", 0.5, 0.5, 0], ["Hg", "1d", 0.5, 0.5, 0.5], ["O", "2f", 0, 0.5, 0], ["O", "2h", 0.5, 0.5, 0.2948]], "relaxed_in": "r²SCAN", "starting_structure": "a calculated one from the Materials Project"}, "ground_state": {"method": "r²SCAN", "program": "dft", "energy_above_hull_meV_per_atom": 0, "magnetic_order": "antiferromagnetic"}, "notes_on_the_results": {"notes": ["Where the gap without exact exchange is narrow or closed, as it is here, HSE06's electronic permittivity can be far off.", "The remaining notes are on the crystal's structure and ground state.", "Without a U, the gap in r²SCAN of a compound with moments on an open d shell can be several times too narrow."]}, "run_times": {"this_property": ["HSE06 single point (16 atoms, 32 k-points, spin-polarised): 24 s on 16 vCPUs (AMD EPYC).", "HSE06 DFPT permittivity and Born charges with their ground state (16 atoms, 32 k-points, further k-points of its own for the field's response, spin-polarised): 5.4 min on 32 vCPUs (AMD EPYC).", "Together these used 3.0 vCPU-hours."]}}